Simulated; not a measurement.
{"formula": "LuBiTe3", "space_group": "R3m", "property": "band gap", "method": {"name": "HSE06, without phonons or spin–orbit coupling, but for the values that name the coupling", "program": "dft", "known_error": "In our tests on 56 compounds of Tl, Pb or Bi, HSE06 without spin–orbit coupling missed the measured gap by 0.5 eV on average, and was usually too wide."}, "notes": ["The change that spin–orbit coupling makes to the gap is from HSE06 made self-consistent with it.", "The gap with the coupling is the one to compare with measurement.", "In our tests on 16 gaps under 4 eV, HSE06 with the coupling was 0.2 eV narrower than measured on average, and it can be 1 eV narrower in an ionic crystal.", "Coordinates of k are in the reciprocal axes of the conventional cell.", "The remaining notes are on the crystal's structure and ground state.", "The ground state's two gaps alone don't show whether spin–orbit coupling has inverted the bands."], "caution": "Some of these results are doubtful; see the notes after them.", "values": {"band_gap_eV": 1.42, "gap_type": "direct", "valence_top_at": "zone-boundary point k = (0, 0, 1.5)", "conduction_bottom_at": "zone-boundary point k = (0, 0, 1.5)", "least_direct_gap_eV": 1.42, "band_gap_with_spin_orbit_eV": 0.08, "least_direct_gap_with_spin_orbit_eV": 0.08}, "structure": {"cell": {"a": 4.317, "c": 31.247}, "sites": [["Lu", "3a", 0, 0, 0], ["Bi", "3a", 0, 0, 0.2031], ["Te", "3a", 0, 0, 0.3837], ["Te", "3a", 0, 0, 0.607], ["Te", "3a", 0, 0, 0.8152]], "relaxed_in": "r²SCAN+rVV10", "starting_structure": "a calculated one from the Materials Project"}, "ground_state": {"method": "r²SCAN+rVV10", "program": "dft", "energy_above_hull_meV_per_atom": 23, "band_gap_eV": 1.27, "band_gap_with_spin_orbit_eV": 0.07, "magnetic_order": "none"}, "notes_on_the_results": {"notes": ["In so narrow a gap the coupling may have inverted the bands, which this calculation doesn't check."]}, "run_times": {"this_property": ["HSE06 single point with band energies (5 atoms, 100 k-points, bands at 4 k-points): 44 s on 16 vCPUs (Intel Xeon).", "HSE06+SOC single point with band energies, 5 runs (5 atoms, 100 k-points): from 3.6 min (bands at 2 k-points) to 7.7 min (bands at 19 k-points) on 16 vCPUs (AMD EPYC), summing to 27 min.", "Together these used 7.4 vCPU-hours."]}}